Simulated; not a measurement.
{"formula": "NaSn2(PO4)3", "space_group": "R-3c", "property": "point defect", "of": {"defect": "interstitial Sn"}, "method": {"name": "r²SCAN supercell at one k-point, searched from several starting structures in PBEsol, corrected for its size, and set against HSE06's band edges", "program": "VASP 6.6.1, with our DFT code for the band edges and the permittivity, and pydefect 0.10.1 for the correction"}, "notes": ["Charges from +4 to −2 were calculated, in a supercell of 108 atoms whose images lie 8.9 Å apart. There, at one mean-value k-point, away from Γ, VASP relaxed 26 defect structures with PBEsol, and then, with r²SCAN, the best at each charge that the defect held. A relaxation stops, often at its first step in the second functional, once it is predicted to gain under 4 meV more in the first or 8 meV in the second, and that gain is counted. One that runs out of steps may have up to 50 meV left. The size correction (after Kumagai and Oba) uses a static permittivity of 6.2 to 6.7 by axis.", "The remaining notes are on the crystal's structure and ground state.", "The gap in r²SCAN is typically 20 to 30% too narrow, by our tests."], "caution": "Some of these results are doubtful; see the notes after them.", "structure": {"cell": {"a": 8.673, "c": 22.231}, "sites": [["Na", "6b", 0, 0, 0], ["Sn", "12c", 0, 0, 0.1452], ["P", "18e", 0.2926, 0, 0.25], ["O", "36f", 0.0182, 0.2053, 0.1929], ["O", "36f", 0.0222, 0.1887, 0.9146]], "relaxed_in": "r²SCAN", "starting_structure": "a calculated one from the Materials Project"}, "values": {"host_band_gap_eV": 5.36, "stable_charges": [4, 2, 0, -2], "further_charges_may_be_stable": true, "transition_levels": [{"charges": "+4/+2", "above_valence_band_eV": 0.66, "below_conduction_band_eV": 4.7}, {"charges": "+2/0", "above_valence_band_eV": 3.4, "below_conduction_band_eV": 1.96}, {"charges": "0/-2", "above_valence_band_eV": 4.47, "below_conduction_band_eV": 0.89}], "formation_energy_with_fermi_level_at_valence_band_top_eV": {"+4": -4.98, "+3": -4.28, "+2": -3.65, "+1": 0.06, "0": 3.15, "-1": 7.89, "-2": 12.09}, "formation_energy_with_fermi_level_in_mid_gap_eV": 1.71, "growth_for_these_energies": {"favours_the_defect": "most", "chemical_potentials_from_elements_at_0_K_eV": {"Sn": -0.28}, "in_equilibrium_with": ["solid NaSn₄(PO₄)₃ from the Materials Project"]}, "opposite_growth": {"chemical_potentials_from_elements_at_0_K_eV": {"Sn": -4.2}, "in_equilibrium_with": ["O₂ gas at 1000 K and 1 bar", "solid SnP₂O₇ from the Materials Project", "solid NaPO₃ from the Materials Project"], "adds_to_formation_energy_eV": 3.92}, "capture_of_a_carrier": {"charge_before": 0, "captures": "hole", "zero_phonon_line_eV": 3.09, "relaxation_energy_eV": 1.61, "mean_phonon_energy_meV": 59, "huang_rhys_factor": 27.5, "classical_barrier_to_nonradiative_capture_eV": 0.34, "emission_peak_if_radiative_eV": 1.48, "emission_width_at_300_K_eV": 0.8}}, "ground_state": {"method": "r²SCAN", "program": "our DFT code", "energy_above_hull_meV_per_atom": 0, "magnetic_order": "none"}, "notes_on_the_results": {"notes": ["Aligned by the mean electrostatic potential, HSE06's valence-band top lies 0.88 eV below r²SCAN's, and its conduction-band bottom 0.28 eV above r²SCAN's, whose gap is 4.20 eV with the supercell's settings. These values leave out spin–orbit coupling, which hardly changes the ground state's gap. Unless it is said below, a deep level stays put while those edges move, so its depth changes by that edge's shift.", "The level (+4/+2) takes more than one electron at once, but there the charge +3 lies 0.03 eV higher, so near that a negative U isn't shown. The level (+2/0) takes more than one electron at once (negative U), and there the charge +1 lies 0.31 eV higher. The level (0/−2) takes more than one electron at once (negative U), and there the charge −1 lies 0.27 eV higher.", "At a charge of +2, it has 8 O at 2.39 to 2.82 Å. At a charge of +4, it has 7 O at 2.09 to 2.33 Å, and 2 Na atoms have moved 0.9 to 1.1 Å away from it. At a charge of 0, it has 4 O at 2.14 to 2.50 Å, and 4 O atoms have moved 0.8 to 1.0 Å off their sites. At a charge of −2, it has 5 O at 2.17 to 2.48 Å, and 2 O atoms have moved 1.5 to 1.9 Å off their sites.", "From its element at 0 K, whatever else that would form, it costs 0.28 eV less.", "At a charge of 0 the defect can capture a hole from the valence-band top, which frees 3.09 eV. The atoms then move, by 5.8 amu^½ Å in mass-weighted distance, and give 1.61 eV to phonons, so the emission peaks at 1.48 eV. Of that relaxation, 0.35 eV is the correction for the cell's size, mostly for the ions' polarisation beyond it. The motion and its forces are only those within the cell. By the forces that set off that motion, the phonons' mean energy is 59 meV, and so the Huang–Rhys factor is 27. That makes the band 0.72 eV wide at half its height in the cold, and 0.80 eV at 300 K. The two states' parabolas cross 0.34 eV up, which is the classical barrier to capture without light. Any error in HSE06's gap passes into these energies. This capture is at the level (+1/0), 3.09 eV above the valence-band top and 2.27 eV below the conduction-band bottom. That isn't among the levels above, since the state at a charge of +1 misses being stable by 0.31 eV where it comes nearest. In that state, with one unpaired electron and 48% of the atoms' spin on one Sn, it has 4 O at 2.22 to 2.44 Å. Stiff modes rule the phonons' mean energy, so the Huang–Rhys factor is a lower bound. The hole is taken from its band's edge, though by this method it first traps itself in this crystal, by 0.67 eV, which would lower the zero-phonon line by as much. In our tests in GaN, this method's emission peaks were 0.15 to 0.9 eV too low.", "At a charge of +4, 0 and −2 at least one starting structure didn't settle, or rearranged the whole cell, and is left out.", "O₂ is taken as no richer than at 1000 K and 1 bar, and all else is at 0 K. With the Fermi level less than 1.83 eV above the valence-band top its energy is below zero, so it would form until it had pushed the Fermi level back.", "The size correction reaches 4.5 eV, so the energy at a charge of +4 and +3 is less sure. The level (+4/+2) lies inside r²SCAN's own valence band, and would leave the gap if it moved with that edge to HSE06's. By this method, the last hole at a charge of +4 is bound hardly more deeply, if at all, than one that traps itself in the perfect crystal, which gains 0.67 eV with its self-interaction avoided. So it may belong or pass to the host, and that charge may not be stable. Each charge's spin was chosen at a k-point that splits degenerate levels, and in PBEsol unless another came close there, so a higher one may be the true one. Only its likeliest places were calculated, so a lower one may have been missed. Only the nearest neighbours are listed, so longer bonds may be left out. HSE06 often makes so wide a gap too narrow, by a few tenths of an eV or, in the widest, by over 2 eV, so levels may lie further from one edge or both than is given, and one just inside the true gap may be missed. The edges' error also passes into the formation energies of charged states, and of those with a shallow or localised carrier.", "Another form of this crystal is 1 meV per atom lower, so this one may be unstable to a distortion that this supercell can't hold."], "on_the_method": {"known_error": "This sort of defect wasn't checked systematically, but donors' levels deeper than 0.1 eV were 0.4 eV from measured ones on average, and anion vacancies' 0.6 eV; formation energies were 0.5 eV off for Schottky and Frenkel pairs, nearly all in halides, and a like calculation of neutral oxygen vacancies was 0.8 eV off."}}, "run_times": {"this_property": ["Our DFT code, r²SCAN single point (36 atoms, 25 k-points): 17 s on 4 vCPUs (Intel Xeon).", "Our DFT code, HSE06 single point (36 atoms, 16 k-points): 93 s on 16 vCPUs (Intel Xeon).", "Our DFT code, r²SCAN single point with band energies (36 atoms, 50 k-points, bands at 4 k-points): 30 s on 16 vCPUs (Intel Xeon).", "Our DFT code, r²SCAN DFPT Γ-point phonons, permittivity and Born charges with their ground state (36 atoms, 25 k-points, further k-points of its own for the field's response): 47 s on 16 vCPUs (AMD EPYC).", "pydefect, finite-size charge corrections, 31 runs: 2 to 4 s each on 4 vCPUs (AMD EPYC), summing to 86 s.", "Its runs, timed or not, include those on the perfect crystal, and any on an element, but not those behind its hull of competing phases."]}}